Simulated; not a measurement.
{"formula": "Sr2CuF7", "space_group": "C2/c", "property": "phonon spectrum", "method": {"name": "harmonic phonons by finite displacements in r²SCAN", "program": "Our DFT code for the forces and phonopy 4.13 for the interpolation, with our own scripts for the force constants and sums", "known_error": "In our tests of r²SCAN, 11 of 136 crystals with a measured structure had an imaginary mode, and in 7 crystals whose lowest mode was at 20i to 73i cm⁻¹, VASP's lay within 9 cm⁻¹ of it."}, "notes": ["The force constants are from frozen waves at 6 distinct wavevectors, on a superlattice that is at least 12 Å across.", "The LO–TO splitting is from Born charges and ε∞ found by perturbation theory in our DFT code with r²SCAN.", "The optical frequencies at Γ are without the shift of the longitudinal modes.", "The zone's boundary is listed only where a wave doubles the cell.", "The dispersion's lines are in the reciprocal axes of the conventional cell, and run from Γ up to the wave that doubles the primitive cell. A point with * is interpolated, which is least sure for the lowest branches, and can make a real mode imaginary. At ζ = 0 the longitudinal modes have their shift for that direction.", "A negative frequency is an imaginary one.", "Wavevectors q are in the reciprocal axes of the conventional cell.", "The remaining notes are on the crystal's structure and ground state.", "In our tests on oxides and fluorides of Cu or Ag that is beyond divalent, the gap in r²SCAN was typically 45 to 65% narrower than HSE06's, which may itself be too wide."], "caution": "Some of these results are doubtful; see the notes after them.", "structure": {"cell": {"a": 12.108, "b": 8.027, "c": 6.413, "beta": 103.98}, "sites": [["Sr", "8f", 0.1633, 0.1568, 0.2419], ["Cu", "4e", 0, 0.7117, 0.25], ["F", "4e", 0, 0.9851, 0.25], ["F", "8f", 0.0259, 0.3001, 0.4893], ["F", "8f", 0.1463, 0.2928, 0.8744], ["F", "8f", 0.2399, 0.0878, 0.6085]], "relaxed_in": "r²SCAN", "starting_structure": "a calculated one from the Alexandria database"}, "values": {"has_imaginary_modes": true, "most_imaginary_frequency_cm-1": -15, "most_imaginary_at": "q = (1, 0, 0)", "highest_frequency_cm-1": 687, "optical_frequencies_at_gamma_cm-1": [56, 67, 74, 90, 92, 95, 98, 100, 112, 114, 119, 127, 127, 130, 137, 145, 149, 153, 153, 159, 162, 172, 175, 176, 192, 200, 201, 205, 220, 262, 263, 268, 270, 284, 287, 287, 290, 299, 300, 302, 305, 318, 322, 324, 337, 349, 351, 360, 365, 474, 477, 556, 566, 613, 617, 651, 674], "highest_longitudinal_frequency_at_gamma_cm-1": 682, "frequencies_at_zone_boundary_cm-1": {"q = (1, 0, 0)": [-15, 22, 40, 52, 61, 67, 79, 90, 93, 102, 102, 105, 116, 118, 121, 123, 129, 139, 142, 151, 157, 157, 164, 167, 168, 178, 186, 198, 203, 204, 210, 214, 260, 262, 270, 275, 284, 286, 293, 295, 303, 303, 317, 317, 317, 322, 324, 338, 354, 356, 363, 377, 476, 479, 559, 565, 614, 617, 651, 687], "q = (0, 0, 1/2)": [-14, -14, 42, 42, 54, 54, 86, 86, 100, 100, 107, 107, 126, 126, 128, 128, 143, 143, 156, 156, 157, 157, 166, 166, 174, 174, 183, 183, 194, 194, 207, 207, 266, 266, 273, 273, 280, 280, 298, 298, 302, 302, 314, 314, 318, 318, 340, 340, 347, 347, 364, 364, 466, 466, 560, 560, 638, 638, 667, 667], "q = (1/2, 1/2, 1/2)": [15, 53, 58, 58, 70, 71, 81, 83, 92, 94, 104, 105, 109, 116, 120, 128, 138, 141, 143, 152, 152, 160, 166, 174, 175, 177, 179, 188, 198, 203, 211, 214, 266, 267, 270, 274, 279, 285, 286, 287, 305, 307, 310, 311, 325, 328, 339, 340, 346, 352, 363, 369, 459, 475, 556, 564, 634, 638, 651, 678], "q = (1/2, 1/2, 0)": [32, 43, 51, 52, 65, 67, 80, 82, 84, 90, 104, 109, 112, 121, 126, 128, 136, 138, 148, 149, 152, 157, 158, 169, 176, 176, 187, 196, 197, 202, 204, 214, 264, 266, 272, 272, 280, 281, 297, 299, 302, 306, 307, 314, 315, 320, 341, 343, 349, 361, 365, 374, 476, 476, 560, 561, 614, 617, 667, 670], "q = (1, 0, 1/2)": [49, 49, 60, 60, 79, 79, 86, 86, 99, 99, 102, 102, 105, 105, 120, 120, 122, 122, 147, 147, 158, 158, 160, 160, 179, 179, 196, 196, 203, 203, 210, 210, 264, 264, 273, 273, 280, 280, 292, 292, 305, 305, 310, 310, 324, 324, 342, 342, 351, 351, 361, 361, 466, 466, 559, 559, 636, 636, 667, 667]}, "dispersion_cm-1": {"(ζ, 0, 0)": {"ζ = 0": [0, 0, 0, 58, 67, 74, 90, 92, 98, 100, 105, 112, 114, 119, 127, 128, 130, 139, 145, 152, 153, 153, 159, 162, 175, 176, 178, 192, 200, 205, 212, 220, 262, 263, 270, 284, 286, 287, 290, 299, 300, 302, 305, 317, 322, 324, 324, 337, 349, 351, 360, 365, 474, 477, 556, 566, 613, 617, 674, 681], "ζ = 1/2*": [21, 28, 50, 52, 62, 71, 72, 88, 94, 98, 101, 108, 109, 124, 127, 132, 132, 138, 146, 149, 153, 154, 159, 169, 172, 173, 184, 195, 201, 204, 212, 216, 261, 262, 270, 278, 285, 287, 291, 299, 302, 302, 310, 319, 320, 321, 325, 342, 342, 360, 363, 367, 476, 476, 560, 562, 613, 617, 663, 684], "ζ = 1": [-15, 22, 40, 52, 61, 67, 79, 90, 93, 102, 102, 105, 116, 118, 121, 123, 129, 139, 142, 151, 157, 157, 164, 167, 168, 178, 186, 198, 203, 204, 210, 214, 260, 262, 270, 275, 284, 286, 293, 295, 303, 303, 317, 317, 317, 322, 324, 338, 354, 356, 363, 377, 476, 479, 559, 565, 614, 617, 651, 687]}, "(0, ζ, 0)": {"ζ = 0": [0, 0, 0, 56, 67, 74, 90, 95, 95, 98, 100, 112, 114, 125, 127, 127, 131, 137, 145, 149, 153, 153, 159, 162, 172, 175, 177, 192, 200, 201, 205, 220, 263, 268, 270, 278, 284, 287, 290, 298, 299, 302, 305, 309, 318, 322, 337, 349, 350, 360, 365, 399, 474, 477, 556, 566, 613, 617, 651, 674], "ζ = 1/2*": [14, 37, 46, 59, 65, 69, 76, 80, 89, 95, 103, 103, 114, 117, 128, 133, 133, 141, 142, 153, 153, 158, 160, 164, 172, 178, 193, 195, 197, 198, 204, 214, 264, 266, 272, 273, 280, 280, 297, 299, 303, 306, 307, 315, 317, 317, 337, 340, 353, 356, 366, 389, 475, 478, 557, 566, 613, 617, 651, 679], "ζ = 1": [-15, 22, 40, 52, 61, 67, 79, 90, 93, 102, 102, 105, 116, 118, 121, 123, 129, 139, 142, 151, 157, 157, 164, 167, 168, 178, 186, 198, 203, 204, 210, 214, 260, 262, 270, 275, 284, 286, 293, 295, 303, 303, 317, 317, 317, 322, 324, 338, 354, 356, 363, 377, 476, 479, 559, 565, 614, 617, 651, 687]}, "(0, 0, ζ)": {"ζ = 0": [0, 0, 0, 67, 74, 85, 90, 92, 98, 98, 100, 112, 114, 119, 127, 130, 133, 138, 145, 150, 153, 153, 159, 162, 175, 176, 176, 192, 200, 202, 205, 220, 262, 263, 270, 270, 284, 287, 290, 299, 300, 301, 305, 315, 322, 324, 337, 344, 349, 351, 360, 366, 474, 477, 556, 566, 617, 634, 664, 674], "ζ = 1/4*": [14, 16, 38, 48, 67, 80, 84, 87, 92, 99, 107, 109, 110, 116, 127, 134, 139, 145, 146, 155, 156, 160, 161, 163, 172, 176, 177, 191, 196, 200, 204, 214, 265, 266, 268, 272, 281, 287, 292, 300, 301, 301, 308, 313, 322, 324, 339, 341, 344, 354, 360, 366, 469, 472, 556, 564, 627, 637, 664, 671], "ζ = 1/2": [-14, -14, 42, 42, 54, 54, 86, 86, 100, 100, 107, 107, 126, 126, 128, 128, 143, 143, 156, 156, 157, 157, 166, 166, 174, 174, 183, 183, 194, 194, 207, 207, 266, 266, 273, 273, 280, 280, 298, 298, 302, 302, 314, 314, 318, 318, 340, 340, 347, 347, 364, 364, 466, 466, 560, 560, 638, 638, 667, 667]}}, "density_of_states": {"bin_width_cm-1": 40, "percent_of_modes": [3, 8, 12, 14, 11, 5, 7, 14, 9, 3, 0, 3, 0, 2, 2, 3, 3, 0], "percent_imaginary": 0.1}, "mean_frequency_cm-1": null, "zero_point_energy_meV_per_atom": null, "vibrational_entropy_J_per_K_mol_atoms": null, "isochoric_heat_capacity_J_per_K_mol_atoms": null}, "ground_state": {"method": "r²SCAN", "program": "our DFT code", "energy_above_hull_meV_per_atom": 77, "magnetic_order": "none"}, "notes_on_the_results": {"notes": ["There are imaginary modes at 2 of the 6 wavevectors that were calculated. The lowest calculated mode is 15i cm⁻¹ at the zone-boundary point q = (1, 0, 0). It has 57% of its kinetic energy on F and 34% on Sr. F moves furthest. So the crystal would probably distort at 0 K, unless zero-point motion prevents it. Heat can make such a structure stable, which harmonic phonons can't show.", "The sums over the modes don't count as values, since they need every mode to be real. With every imaginary mode taken as a real one of the same size, the sums over the zone give a mean frequency of 249 cm⁻¹, a zero-point energy of 46.4 meV per atom, and at 298 K an entropy of 28.1 and a heat capacity of 21.5 J/(K·mol of atoms). The lowest gap in the spectrum runs from 220 to 260 cm⁻¹.", "The remaining notes are on the crystal's structure and ground state.", "The crystal's relaxation moved far from the starting structure."]}, "run_times": {"this_property": ["Our DFT code, r²SCAN single point, 139 runs: from 26 s (20 atoms, 192 k-points) to 3.3 min (40 atoms, 96 k-points) on 16 vCPUs (Intel Xeon), summing to 3.4 h.", "Our DFT code, r²SCAN DFPT permittivity and Born charges with their ground state (20 atoms, 72 k-points, further k-points of its own for the field's response): 34 s on 16 vCPUs (Intel Xeon).", "phonopy, phonon spectrum and thermal properties from given force constants (20 atoms): 6 s on 4 vCPUs (AMD EPYC).", "phonopy, phonon density of states from given force constants (20 atoms): 3 s on 4 vCPUs (AMD EPYC).", "phonopy, phonon dispersion from given force constants (20 atoms): 2 s on 4 vCPUs (AMD EPYC).", "Together these used 54 vCPU-hours."]}}